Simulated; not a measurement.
{"formula": "K2Pb(SeO3)2", "space_group": "R-3m", "property": "electric field gradients and quadrupole couplings", "method": {"name": "r²SCAN", "program": "dft", "known_error": "In our tests on 74 crystals, 83 quadrupole couplings of various elements lay typically 10% from the measured ones, and within 25% four times in five, though small ones can be far off."}, "notes": ["The gradients are for atoms at rest. Vzz is the tensor's principal value of largest size. A coupling is the size of eQVzz/h, for the isotope's tabulated quadrupole moment Q (Stone, IAEA, INDC(NDS)-0833, 2021).", "Spin–orbit coupling is left out, which can move the gradients at and beside Pb. In our tests it moved some heavy elements' by next to nothing, and Bi's in Bi₂Se₃ by over half.", "We haven't compared a gradient at Pb with measurement, so the known error doesn't cover it.", "The remaining notes are on the crystal's structure and ground state.", "The gap in r²SCAN is typically 20 to 30% too narrow, by our tests.", "With spin–orbit coupling a gap in r²SCAN is usually too narrow, so it needn't be nearer the real one than the gap without."], "structure": {"cell": {"a": 5.873, "c": 19.876}, "sites": [["K", "6c", 0, 0, 0.1961], ["Pb", "3a", 0, 0, 0], ["Se", "6c", 0, 0, 0.3863], ["O", "18h", 0.1519, 0.8481, 0.5784]], "relaxed_in": "r²SCAN", "starting_structure": "a calculated one, made by putting other elements into a structure from the Materials Project or the Crystallography Open Database and relaxing it with the learned potential PET-OMat"}, "values": {"sites": {"K": {"Vzz_1e21_V_per_m2": 0.5, "asymmetry": 0.0, "Vzz_axis": "along c", "isotope": "39K", "quadrupole_coupling_size_MHz": 0.735, "highest_NQR_line_MHz": 0.368}, "Pb": {"Vzz_1e21_V_per_m2": -7.37, "asymmetry": 0.0}, "Se": {"Vzz_1e21_V_per_m2": -33.3, "asymmetry": 0.0}, "O": {"Vzz_1e21_V_per_m2": 13.3, "asymmetry": 0.0, "isotope": "17O", "quadrupole_coupling_size_MHz": 8.25, "highest_NQR_line_MHz": 2.47}}}, "ground_state": {"method": "r²SCAN", "program": "dft", "energy_above_hull_meV_per_atom": 19, "magnetic_order": "none"}, "run_times": {"this_property": ["r²SCAN single point with electric field gradients (11 atoms, 200 k-points): 11 s on 4 vCPUs (Intel Xeon)."]}}